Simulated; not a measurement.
{"formula": "Rh2SnAs", "space_group": "P2_1/m", "property": "relaxed structure and formation energy", "method": {"name": "r²SCAN", "program": "dft", "known_error": "On compounds other than oxides and halides in our tests, it missed measured formation enthalpies by 0.06 eV per atom and volumes by 1.6% on average. Its competing phases and elements may have used any of our builds. Put on one zero, their energies agreed within 0.13 meV per atom in nine of ten, but about one magnetic run in fifty ended in another state."}, "notes": ["A learned potential took the relaxation's first steps, and DFT finished it. No distortion of lower symmetry was looked for, except any that an order of spins or orbitals brings, so the crystal may be unstable against one.", "The values with spin–orbit coupling rest on a further run, with no atom moved. All the others leave it out.", "The hull is built from a list of measured and predicted phases of these elements, in the same method. Most of those were relaxed by a learned potential and then loosely by DFT, which in a few left the potential's cell as it was.", "In our tests the cohesive energies of 22 transition metals missed by 0.4 eV per atom on average, and a compound carries its elements' errors in proportion.", "The states at the Fermi level are averaged over about 0.1 eV.", "A label such as Rh1 counts that element's sites, in the structure's order.", "The formation energy is relative to fcc Rh, grey Sn and black As (not its usual form).", "r²SCAN puts grey tin, the reference for Sn, about 0.1 eV per atom too far below white tin, the metal (against the real difference in Mehl et al., arXiv:2010.07168). So a metal's formation energy can be about 0.1 eV too high for each Sn atom, as our fit to measured intermetallics also finds, with a wide scatter. That changes its energy above the hull only where elemental Sn is a competing phase."], "structure": {"cell": {"a": 5.66, "b": 3.723, "c": 6.484, "beta": 90.1}, "sites": [["Rh", "2e", 0.002, 0.25, 0.2377], ["Rh", "2e", 0.494, 0.25, 0.3157], ["Sn", "2e", 0.2985, 0.25, 0.9205], ["As", "2e", 0.7933, 0.25, 0.5843]], "relaxed_in": "r²SCAN", "before_relaxation": {"source": "a calculated one from the Open Quantum Materials Database", "space_group": "P2_1/m", "cell": {"a": 5.706, "b": 3.727, "c": 6.542, "beta": 90.02}, "sites": [["Rh", "2e", 0.0013, 0.25, 0.2347], ["Rh", "2e", 0.493, 0.25, 0.3166], ["Sn", "2e", 0.2999, 0.25, 0.9207], ["As", "2e", 0.7956, 0.25, 0.5832]]}}, "values": {"formation_energy_eV_per_atom": -0.549, "energy_above_hull_meV_per_atom": 31, "cohesive_energy_eV_per_atom": 4.8, "band_gap_eV": 0.0, "states_at_fermi_level_per_eV_per_atom": 0.18, "unenhanced_sommerfeld_coefficient_mJ_per_K2_per_mol_of_atoms": 0.43, "density_g_per_cm3": 9.71, "volume_Å3_per_atom": 17.08, "magnetic_order": "none", "formation_energy_with_spin_orbit_eV_per_atom": -0.545, "band_gap_with_spin_orbit_eV": 0.0, "states_at_fermi_level_with_spin_orbit_per_eV_per_atom": 0.18, "dimensions_of_bonding": 3, "is_polar": false, "nearest_neighbours_Å": {"Rh–As": 2.43, "Rh–Sn": 2.66}, "neighbours": {"Rh1": "3 As (2 at 2.48 and 1 at 2.54 Å), 3 Sn (1 at 2.66 and 2 at 2.72 Å) and 2 Rh at 2.83 and 2.92 Å", "Rh2": "3 As (1 at 2.43 and 2 at 2.56 Å), 3 Sn (2 at 2.68 and 1 at 2.79 Å) and 4 Rh (1 at 2.83, 1 at 2.92 and 2 at 3.03 Å)", "Sn": "6 Rh at 2.66 to 2.79 Å and 2 Sn at 3.12 Å", "As": "6 Rh at 2.43 to 2.56 Å [distorted AsRh₆ trigonal prism]"}, "lowest_mixture_of_other_formulas": [{"formula": "RhSn", "space_group": "Pnma", "share_of_atoms": 0.5, "formation_energy_eV_per_atom": -0.488, "structure_is_by_analogy": true}, {"formula": "RhAs2", "space_group": "P2_1/c", "share_of_atoms": 0.25, "formation_energy_eV_per_atom": -0.568, "structure_is_from": "the Materials Project"}, {"formula": "Rh2As", "space_group": "Fm-3m", "share_of_atoms": 0.25, "formation_energy_eV_per_atom": -0.525, "structure_is_from": "the Materials Project"}], "energy_above_that_mixture_meV_per_atom": -31}, "notes_on_the_results": {"notes": ["Through its 3 As, each Rh shares edges with 3 Rh, and corners with 9 Rh (Rh–As–Rh 72 to 137°). That count leaves out Sn.", "The crystal lies 31 meV per atom above another structure of this formula, one from Alexandria in space group P2_1/c. That structure has a formation energy of −0.579 eV per atom and 16.9 Å³ per atom, and is listed with 16 atoms in its primitive cell. On its own mesh of k-points, that structure's gap is zero in r²SCAN.", "The RhSn in the mixture lies 27 meV per atom below a measured form, which is in space group P2_13 (COD 1538742).", "No lower state came from starting with parallel spins."]}, "run_times": {"relaxation_and_ground_state": ["The learned potential PET-MAD, first guess at the structure, which DFT may not use (8 atoms): 13 s on 4 vCPUs (Intel Xeon).", "r²SCAN single point, 4 runs (8 atoms): from 11 s (72 k-points, spin-polarised) to 21 s (224 k-points, spin-polarised, light settings) on 4 vCPUs (AMD EPYC), summing to 58 s.", "r²SCAN single point (8 atoms, 660 k-points): 11 s on 16 vCPUs (AMD EPYC).", "r²SCAN relaxation (8 atoms, 280 k-points, 7 steps): 13 s on 16 vCPUs (AMD EPYC).", "r²SCAN single point with band energies (8 atoms, 320 k-points, bands at 435 k-points): 13 s on 16 vCPUs (AMD EPYC).", "r²SCAN single point with density of states (8 atoms, 144 k-points, 1,152-point k-mesh for the density of states): 8 s on 16 vCPUs (Intel Xeon).", "r²SCAN+SOC single point with density of states (8 atoms, 144 k-points, 1,152-point k-mesh for the density of states): 40 s on 16 vCPUs (AMD EPYC).", "Together these used 27 vCPU-minutes."]}}